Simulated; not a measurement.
{"formula": "AlNbO4", "space_group": "C2/m", "property": "refractive index and optical absorption", "method": {"name": "r²SCAN by independent particles, moved to HSE06's gap, without excitons, local fields, phonons or spin–orbit coupling", "program": "dft", "known_error": "In our tests on 54 crystals with direct gaps over 1.2 eV, it missed the refractive index measured below the gap by 3% on average, while Abbe numbers were about a quarter too high, and absorption near the edge was often only half the measured."}, "notes": ["The onsets share the error of HSE06's gap. In our tests on 35 oxides of early transition metals to which it gave over 4 eV, HSE06's gap was always wider than the measured one, mostly an edge of absorption, by 1.0 eV on average.", "Coordinates of k are in the reciprocal axes of the conventional cell.", "The remaining notes are on the crystal's structure and ground state.", "A crystal with this formula and space group has been made, but this one began from another, predicted structure, and needn't have the same arrangement of atoms.", "In a wide-gap oxide of Ti, V, Nb, Ta, Mo or W, the gap in r²SCAN is typically 0 to 15% below the measured edge of absorption, by our tests."], "caution": "The crystal's structure or ground state is in some doubt; see the notes after the results.", "values": {"refractive_index_at_long_wavelengths": 1.98, "electronic_permittivity": 3.91, "refractive_index_at_589_nm": 2.02, "refractive_index_at_589_nm_by_polarisation": {"along b": 1.96, "at 4° from a": 2.04, "nearly perpendicular to the ab plane": 2.07}, "birefringence_at_long_wavelengths": 0.103, "birefringence_at_589_nm": 0.11, "abbe_number": 33, "onset_of_direct_absorption_at_1_per_μm_eV": 5.04, "onset_above_band_gap_eV": 0.53, "onset_of_direct_absorption_at_10_per_μm_eV": 5.31, "direct_absorption_at_589_nm_per_μm": 0, "efficiency_of_an_ideal_solar_cell_0.5_μm_thick_by_direct_absorption_percent": 0.0}, "structure": {"cell": {"a": 12.052, "b": 3.76, "c": 13.015, "beta": 106.65}, "sites": [["Al", "4i", 0.0946, 0, 0.3439], ["Al", "4i", 0.195, 0, 0.1537], ["Nb", "4i", 0.1074, 0, 0.8655], ["Nb", "4i", 0.1979, 0, 0.6347], ["O", "4i", 0.0573, 0, 0.188], ["O", "4i", 0.0621, 0, 0.683], ["O", "4i", 0.1332, 0, 0.0086], ["O", "4i", 0.1379, 0, 0.4924], ["O", "4i", 0.258, 0, 0.3223], ["O", "4i", 0.269, 0, 0.8289], ["O", "4i", 0.3522, 0, 0.1469], ["O", "4i", 0.3693, 0, 0.6525]], "relaxed_in": "r²SCAN", "starting_structure": "a calculated one from the Materials Project"}, "ground_state": {"method": "r²SCAN", "program": "dft", "energy_above_hull_meV_per_atom": 39, "magnetic_order": "none"}, "notes_on_the_results": {"notes": ["Every transition is moved up by 1.11 eV, which makes the least direct gap 4.70 eV, as in HSE06. The band gap in HSE06 is 4.50 eV, and without phonons nothing is absorbed between the two.", "The transition across r²SCAN's least direct gap, at the zone-boundary point k = (1, 0, −0.5), is forbidden or nearly so: its Kane energy 2|p|²/m is under 0.01 eV. The first transition at that point whose mean Kane energy is 1 eV or more lies 1.21 eV higher.", "Direct absorption that is under 1 per μm, but can still matter in a thick piece, begins at the least direct gap of 4.70 eV.", "Some polarisation reaches 1 per μm at 4.91 eV, and at 5.20 eV all of them do, a spread of 0.29 eV. The first polarisation lies along b and the last along b, 0° apart. In between, the strongest absorption falls back to 1.0 per μm, at 5.02 eV.", "Up to 12 eV, the mean ε₂, smoothed by 0.1 eV, has peaks of 4.9 at 7.0 eV and 5.4 at 10.4 eV.", "The remaining notes are on the crystal's structure and ground state.", "The crystal lies 39 meV per atom above another structure of this formula, one from the Materials Project in space group C2/m too but with its atoms arranged differently."]}, "run_times": {"this_property": ["HSE06 single point with band energies (24 atoms, 25 k-points, bands at 7 k-points): 25 s on 16 vCPUs (AMD EPYC).", "r²SCAN single point with independent-particle optics (24 atoms, 80 k-points, 40-point k-mesh for the optics, 165 bands, k·p interpolation between the k-points): 97 s on 4 vCPUs (AMD EPYC).", "r²SCAN single point with independent-particle optics (24 atoms, 80 k-points, 1 k-point for the optics, 59 empty bands): 13 s on 16 vCPUs (AMD EPYC).", "Together these used 17 vCPU-minutes."]}}